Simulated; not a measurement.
{"formula": "Ce2CuGe6", "space_group": "Amm2", "property": "a calculation that gave no result", "of": {"calculation": "small strains"}, "method": {"name": "small strains, for the crystal as relaxed in r²SCAN", "program": "The DFT code for the ground state"}, "notes": ["The remaining notes are on the crystal's structure and ground state.", "A real form can lie above another if it is made at high pressure or temperature. DFT can also misrank two forms, as r²SCAN puts rutile above anatase, and hcp Co above bcc.", "r²SCAN leaves the 4f electron of trivalent Ce at the Fermi level, which can make an insulator a metal. A partly filled 4f shell has several states in r²SCAN, and a calculation can end in one that is up to 0.1 eV per atom above the lowest.", "r²SCAN can give a metal moments that are too large, or that the real one lacks, and can choose the wrong order."], "caution": "The crystal's structure or ground state is in some doubt; see the notes after the results.", "structure": {"cell": {"a": 4.19, "b": 4.101, "c": 21.709}, "sites": [["Ce", "2a", 0, 0, 0], ["Ce", "2a", 0, 0, 0.3317], ["Cu", "2b", 0.5, 0, 0.5562], ["Ge", "2a", 0, 0, 0.6133], ["Ge", "2a", 0, 0, 0.7262], ["Ge", "2b", 0.5, 0, 0.1137], ["Ge", "2b", 0.5, 0, 0.2272], ["Ge", "2b", 0.5, 0, 0.4469], ["Ge", "2b", 0.5, 0, 0.8791]], "relaxed_in": "r²SCAN", "starting_structure": "a calculated one from the Materials Project"}, "ground_state": {"method": "r²SCAN", "program": "dft", "energy_above_hull_meV_per_atom": 62, "magnetic_order": "ferrimagnetic", "kind_of_order_is_decided_in_this_method": false}, "notes_on_the_results": {"notes": ["A strained cell's electrons did not reach self-consistency.", "The remaining notes are on the crystal's structure and ground state.", "The crystal lies 62 meV per atom above another structure of this formula, one built by analogy with a form of Dy₂PdGe₆, in space group Cmce.", "The magnetic order is undecided, since the lowest states are too close to rank with confidence.", "In its magnetic order, a distortion shifts atoms by up to 0.01 Å, which is averaged out in the structure that is given."]}, "run_times": {"this_calculation": ["r²SCAN relaxation in a fixed cell for the elastic constants, with its SCF unconverged, 6 runs (18 atoms, 256 k-points, spin-polarised): from 16 min to 43 min on 16 vCPUs (AMD EPYC), summing to 2.7 h."]}}